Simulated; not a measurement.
{"formula": "Ag2MgInF7", "space_group": "Imma", "property": "surface energy and band edges", "of": {"face": "(0 1 1)", "terminations": ["half a plane of F, with F at 0.14 Å and F at 0.38 Å beneath it as cut", "half a plane of F, with F at 1.54 Å beneath it as cut"]}, "method": {"name": "r²SCAN on a slab, with HSE06 for the band edges that are marked so", "program": "dft", "known_error": "In our tests on ten faces, ionisation energies were on average 0.4 eV off in HSE06 and 0.8 in r²SCAN, and up to 1.1 and 1.7 too low (MgO), and seven faces' affinities 0.3 and 0.4 eV off on average, and up to 0.9 and 1.2; the surface energy is untested."}, "notes": ["The band edges are the crystal's own, and leave out the face's states in the gap, which either side may hold.", "The cut leaves half of one plane on each side, and a face that ends in a whole plane can have very different values.", "The slab's two sides differ, so its energy and stress are their means, and any pair of numbers is in the order of the terminations.", "The slab is bare and stoichiometric. A learned potential (PET-OMat) chose its cut and starting positions, from which r²SCAN relaxed it, with its middle held. A reconstruction may have been missed.", "The remaining notes are on the crystal's structure and ground state.", "r²SCAN puts Cu's and Ag's filled d levels too high, so such a compound's gap is typically 1 to 2 eV too narrow, and can close."], "caution": "Some of these results are doubtful; see the notes after them.", "structure": {"cell": {"a": 7.466, "b": 10.582, "c": 7.803}, "sites": [["Ag", "4a", 0, 0, 0], ["Ag", "4c", 0.25, 0.25, 0.25], ["Mg", "4d", 0.25, 0.25, 0.75], ["In", "4b", 0, 0, 0.5], ["F", "4e", 0, 0.25, 0.8153], ["F", "8h", 0, 0.1012, 0.269], ["F", "16j", 0.2073, 0.1191, 0.5709]], "relaxed_in": "r²SCAN", "starting_structure": "a calculated one from the Materials Cloud three-dimensional crystals database, as copied in the data set Massive Atomic Diversity", "slab": {"atoms": 66, "thickness_A": 18.8, "surface_cell": {"a": 7.47, "b": 7.56, "gamma": 60.4}}}, "values": {"mean_surface_energy_J_per_m2": 0.58, "ionisation_energy_eV": [6.82, 7.62], "electron_affinity_eV": [4.95, 5.75], "ionisation_energy_hse06_eV": [7.91, 8.77], "electron_affinity_hse06_eV": [4.47, 5.33], "filled_surface_states_above_valence_top_eV": 0.36, "mean_tensile_surface_stress_averaged_over_directions_N_per_m": 0.6, "outer_atoms_move_out_from_slab_middle_A": [{"F": -0.23}, {"F": 0.0}]}, "ground_state": {"method": "r²SCAN", "program": "dft", "energy_above_hull_meV_per_atom": 9, "magnetic_order": "none"}, "notes_on_the_results": {"notes": ["Relaxing forms new In–F bonds of 1.96 Å in place of severed ones.", "It moves F atoms by up to 3.2 Å, so the values are of a face that has rearranged, and may no longer end as it was cut.", "The cut breaks 4.1 Ag–F (2.36 to 2.58 Å), 4.1 In–F (2.07 to 2.10 Å) and 2.0 Mg–F (1.99 Å) bonds per nm², besides 6.1 Ag–F (2.88 Å) contacts, for the two new faces together."]}, "run_times": {"this_property": ["The learned potential PET-OMat, first guess at the structure, which DFT may not use (22 atoms): 11 s on 4 vCPUs (AMD EPYC).", "The learned potential PET-OMat, screening and relaxations of candidate slabs, 3 runs (at most 128 atoms): from 3.2 min (1 face) to 12 min (12 faces) on 16 vCPUs (AMD EPYC), summing to 18 min.", "r²SCAN single point, 12 runs: from 13 s (44 atoms, 24 k-points) to 3.4 min (154 atoms, 9 k-points, cell with vacuum) on 16 vCPUs (AMD EPYC), summing to 14 min.", "r²SCAN single point, 3 runs: from 17 s (22 atoms, 36 k-points) to 34 s (22 atoms, 90 k-points) on 4 vCPUs (AMD EPYC), summing to 80 s.", "r²SCAN relaxation in a fixed cell, 6 runs (cell with vacuum): from 58 s (66 atoms, 9 k-points, 6 steps) to 4.5 min (132 atoms, 6 k-points, 9 steps) on 16 vCPUs (AMD EPYC), summing to 17 min.", "r²SCAN single point with band energies, 3 runs (cell with vacuum): from 73 s (66 atoms, 9 k-points, bands at 20 k-points) to 6.2 min (154 atoms, 9 k-points, bands at 15 k-points) on 16 vCPUs (AMD EPYC), summing to 11 min.", "r²SCAN single point with band energies (22 atoms, 3×3×3 k-mesh, bands at 1 k-point): 12 s on 4 vCPUs (AMD EPYC).", "HSE06 single point with band energies (22 atoms, 3×3×3 k-mesh, bands at 1 k-point): 27 s on 16 vCPUs (AMD EPYC).", "HSE06 single point, 3 runs (cell with vacuum): from 71 s (44 atoms, 4 k-points) to 2.6 min (110 atoms, 2 k-points) on 16 vCPUs (AMD EPYC), summing to 5.3 min.", "Together these used 18 vCPU-hours.", "These runs were for 3 cuts of its faces together."]}}